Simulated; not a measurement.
{"material": "amorphous SiO₂/largely crystalline HfO₂ with an oxide layer of P, at 10.9×10¹⁴ cations/cm²", "family": "thinner and thicker dipole layers between amorphous silica and largely crystalline hafnia", "design": {"dopant": "P", "codopant": null, "share": 50, "cations": 12}, "added_cations_1e14_per_cm2": {"P": 10.88}, "method": "Learned potentials made this structure. NEP89 quenched the two films, and PET-MAD relaxed them, and then, with every mass set to 25 u, melted the middle of the stack at 5000 K, held it at 3200 K for 4.5 ps, cooled it to 1400 K in 9 ps and then to 100 K, and relaxed it. r²SCAN at 500 eV (PAW, Γ point, dipole correction) then relaxed it for up to 12 steps, towards 0.12 eV/Å. Atoms tagged 0 stayed where the potentials put them, and those tagged 2 moved as one body. The undoped stacks' and crystalline oxides' values were calculated beforehand in the DFT code, with the same PAW files. A threshold shift is the vacuum step of a blank, which is the same stack with a layer of HfO₂, less this stack's. In trials with P alone, at eight cations a cell, no chain of bonds joined the silica to the hafnia in 3 of 16 cells. The shift of such a cell is that of two separate faces with the oxide between them, and not of a bonded gate stack. The blank's layer has as many cations as this one. What HSE06 adds to the blank is taken from a blank with eight. No cell was tested for whether bonds still join the silica to the hafnia.", "check_against_measurements": "At this dose the method failed its check. With La, Al and Y, mean shifts from the blank were 0.37 V off, where predicting no shift gives 0.29, though the three came out in the measured order. From the stack with no layer, which wasn't the check's zero, they were 0.20 V off. The measured values were interpolated or scaled from other doses, and the other elements and quantities are unchecked at this one. No measured shift was compared for P.", "limits": "There is no silicon channel, gate metal or fixed charge, and the layer was put at the interface by hand. The potentials have no explicit long-range electrostatics. PET-MAD's energies favour large dipoles more than r²SCAN's do, so it probably exaggerates differences between layers. The slab's free faces can set its gap. The melt's height is fixed by an assumed volume for each oxide, which the added thickness mostly repeats.", "note": "This is one small glass. Its step scatters from glass to glass by 0.6 to 1.2 V, depending on the layer, so only the mean of many is a prediction. A state's shares are as the DFT code divides it among the atoms, and another division would give other shares.", "zero_of_the_shifts": "The blank only adds HfO₂ to HfO₂, which should shift nothing, yet its vacuum step lies 0.41 ± 0.05 V from that of the stack with no layer, for an unknown cause. So the zero of these shifts is unsure by about that much, and those from the blank were mostly more negative than the measured ones.", "threshold_shift_of_all_cells_V": {"mean": -1.039, "standard_error": 0.156, "cells": 119, "mean_from_the_stack_with_no_layer": -0.634}, "r2SCAN": {"vacuum_step_hafnia_less_silica_eV": 2.343, "slab_gap_eV": 1.844, "highest_filled_state_shares": {"Si": 0.0, "O": 0.96, "Hf": 0.04, "P": 0.0}, "lowest_empty_state_shares": {"Si": 0.29, "O": 0.69, "Hf": 0.0, "P": 0.02}, "threshold_shift_V": -4.068, "largest_force_left_eV_per_angstrom": 0.324, "dopants": {"P": {"effective_coordination_number": 3.85, "oxygen_bond_angstrom": 1.533, "share_of_its_oxygens_on_Si": 0.15, "share_of_its_oxygens_on_Hf": 0.59}}, "Si_O_Si_bridges": 45, "oxygens_on_one_Si": 6, "O_O_bonds": 0}, "structure_from_the_learned_potentials": {"cell_angstrom": [10.5, 10.5, 32.0], "elements": "Si Si O O O O Si Si O Si Si Si O O Si O O O O O Si Si Si O Si Si O O Si Si O Si O O O O O Si Si O O O O O O O O O O O Si O Si O O O Si O O O Si O O O O O O O O Si Si O O O O O O O O Hf Hf O Hf Hf O O Hf O O Hf Hf O O O Hf O O O O O O O Hf O O Hf Hf Hf Hf O O Hf Hf O O O Hf Hf O O O O O O Hf O O Hf Hf O O O O Hf O O Hf O O O Hf O Hf O O P O O P O O O O O O O O O O P P O O O O O P P O O P O O P O O P O O P O O P O P O", "tags": "010100010111011111010101011000001110111100011011101101011010000110011010122222112222222112211212121211111112222112212221112122121212211111221111111111111111111111111111111111111111111111", "positions_angstrom": [[0.085, 1.847, 6.121], [1.074, 8.175, 9.137], [5.733, 1.923, 8.783], [1.416, 3.224, 11.288], [9.48, 2.924, 5.49], [9.494, 8.159, 6.061], [8.336, 3.964, 6.116], [1.494, 9.524, 11.929], [6.788, 7.422, 5.831], [2.988, 3.442, 11.086], [6.87, 1.072, 9.585], [3.892, 0.8, 12.063], [6.843, 3.628, 5.542], [10.409, 7.077, 9.464], [5.067, 9.324, 10.418], [4.034, 6.552, 13.291], [8.005, 6.154, 10.375], [9.524, 7.645, 12.794], [8.656, 5.58, 6.012], [7.927, 5.621, 12.958], [0.212, 9.227, 6.412], [10.39, 3.718, 11.281], [4.4, 2.756, 8.388], [7.154, 3.834, 11.312], [8.275, 7.118, 6.493], [8.798, 7.313, 9.572], [1.526, 9.134, 10.362], [4.267, 8.167, 5.049], [3.259, 9.254, 5.8], [3.869, 7.798, 8.168], [1.657, 8.867, 5.688], [5.261, 3.991, 5.803], [9.394, 2.717, 12.089], [4.776, 8.581, 11.984], [5.195, 4.306, 13.421], [4.216, 2.88, 5.178], [4.117, 0.116, 10.586], [6.753, 0.41, 13.366], [7.193, 5.415, 11.538], [3.5, 3.356, 9.572], [1.594, 2.156, 5.572], [10.28, 0.24, 5.925], [2.362, 7.375, 8.596], [4.72, 8.056, 9.512], [2.433, 0.218, 12.475], [8.092, 7.309, 8.113], [8.349, 1.45, 9.017], [3.802, 2.378, 11.95], [7.048, 1.407, 11.156], [3.715, 9.208, 7.37], [7.778, 2.544, 12.058], [10.441, 9.876, 12.22], [5.203, 6.975, 5.728], [7.375, 1.91, 13.496], [8.313, 3.641, 7.697], [7.775, 9.833, 12.628], [9.058, 9.025, 12.044], [0.012, 2.103, 7.722], [8.697, 8.661, 10.498], [4.516, 6.73, 7.168], [3.172, 1.799, 5.849], [5.078, 5.465, 5.103], [3.427, 1.845, 7.46], [10.308, 5.219, 11.891], [9.88, 3.679, 9.756], [3.462, 0.288, 5.292], [4.916, 3.97, 7.415], [5.182, 0.444, 12.972], [6.404, 9.98, 9.739], [9.313, 2.744, 8.591], [9.472, 6.055, 13.004], [0.502, 9.185, 8.03], [6.145, 8.903, 19.045], [4.322, 4.299, 25.138], [1.845, 2.543, 26.895], [4.654, 6.048, 26.949], [9.904, 2.541, 26.95], [1.845, 6.046, 26.896], [7.273, 2.851, 20.936], [4.819, 7.466, 20.109], [3.211, 9.545, 25.422], [7.094, 9.547, 26.894], [5.799, 7.794, 26.524], [0.548, 4.29, 26.525], [4.322, 0.796, 25.139], [1.794, 7.796, 24.937], [0.547, 7.792, 26.524], [1.765, 4.388, 21.49], [6.285, 6.395, 19.34], [0.55, 0.791, 26.525], [8.462, 9.544, 25.422], [3.08, 6.198, 23.285], [5.67, 4.288, 22.355], [9.574, 0.793, 25.137], [4.644, 1.199, 19.067], [7.044, 7.792, 24.937], [5.072, 8.307, 16.834], [1.845, 9.544, 26.895], [0.529, 9.637, 22.697], [7.096, 6.047, 26.897], [2.644, 0.447, 20.841], [3.044, 9.522, 23.314], [5.832, 4.418, 20.228], [8.575, 0.722, 20.807], [4.633, 2.731, 20.221], [1.706, 8.025, 22.885], [3.596, 4.486, 22.472], [3.211, 6.048, 25.423], [5.797, 0.794, 26.525], [4.653, 9.544, 26.949], [7.092, 2.544, 26.894], [3.392, 7.426, 16.249], [8.307, 6.535, 19.598], [9.905, 6.042, 26.947], [1.794, 4.295, 24.939], [10.142, 7.685, 18.773], [8.461, 2.542, 25.423], [8.462, 6.042, 25.422], [4.651, 2.548, 26.951], [8.302, 9.543, 23.314], [3.192, 2.554, 23.221], [2.746, 4.237, 17.77], [9.572, 4.29, 25.139], [8.408, 2.362, 23.322], [3.211, 2.547, 25.422], [7.044, 0.794, 24.938], [0.483, 1.72, 22.376], [5.796, 4.296, 26.526], [7.744, 4.187, 22.706], [7.042, 4.296, 24.939], [8.104, 6.096, 23.338], [1.794, 0.797, 24.938], [9.572, 7.793, 25.135], [7.405, 7.87, 22.677], [9.837, 4.31, 22.229], [10.415, 5.21, 19.998], [9.375, 0.672, 22.664], [2.619, 8.298, 20.876], [4.323, 7.796, 25.136], [9.904, 9.542, 26.949], [2.119, 0.86, 22.862], [5.617, 7.939, 21.792], [10.017, 4.074, 18.382], [8.397, 7.9, 21.008], [6.719, 10.298, 14.893], [0.407, 6.167, 15.608], [7.402, 9.136, 16.934], [1.856, 8.103, 17.496], [2.541, 9.626, 20.113], [8.509, 5.19, 18.067], [6.741, 1.284, 19.149], [4.222, 5.583, 20.732], [3.391, 4.924, 11.648], [7.699, 5.186, 20.883], [2.305, 8.173, 12.531], [5.215, 4.332, 18.13], [10.077, 7.524, 15.899], [1.161, 9.658, 19.315], [1.785, 6.591, 15.18], [10.401, 9.065, 15.678], [3.763, 8.073, 13.062], [9.042, 9.628, 15.156], [7.282, 7.787, 14.735], [1.062, 9.393, 14.873], [3.876, 8.6, 14.462], [3.712, 6.482, 18.23], [2.302, 2.792, 17.084], [7.532, 9.072, 15.362], [3.199, 1.782, 17.861], [0.88, 2.685, 17.655], [4.047, 5.097, 17.585], [5.411, 0.187, 17.369], [2.474, 2.815, 15.633], [0.636, 8.625, 18.231], [10.435, 9.607, 17.178], [5.65, 5.954, 11.528], [0.408, 5.086, 21.524], [0.349, 5.264, 16.778], [0.546, 6.535, 22.034], [4.624, 5.295, 12.535], [4.148, 5.557, 16.109], [10.11, 5.572, 14.425], [5.939, 9.301, 17.608], [8.953, 2.5, 19.087], [7.895, 1.824, 19.985], [3.756, 9.615, 19.195]]}, "structure_after_r2SCAN": {"cell_angstrom": [10.5, 10.5, 32.0], "elements": "Si Si O O O O Si Si O Si Si Si O O Si O O O O O Si Si Si O Si Si O O Si Si O Si O O O O O Si Si O O O O O O O O O O O Si O Si O O O Si O O O Si O O O O O O O O Si Si O O O O O O O O Hf Hf O Hf Hf O O Hf O O Hf Hf O O O Hf O O O O O O O Hf O O Hf Hf Hf Hf O O Hf Hf O O O Hf Hf O O O O O O Hf O O Hf Hf O O O O Hf O O Hf O O O Hf O Hf O O P O O P O O O O O O O O O O P P O O O O O P P O O P O O P O O P O O P O O P O P O", "tags": "010100010111011111010101011000001110111100011011101101011010000110011010122222112222222112211212121211111112222112212221112122121212211111221111111111111111111111111111111111111111111111", "positions_angstrom": [[0.085, 1.847, 6.121], [1.075, 8.178, 9.154], [5.733, 1.923, 8.783], [1.456, 3.304, 11.269], [9.48, 2.924, 5.49], [9.494, 8.159, 6.061], [8.336, 3.964, 6.116], [1.504, 9.562, 11.955], [6.788, 7.422, 5.831], [3.033, 3.489, 11.092], [6.881, 1.089, 9.59], [3.928, 0.826, 12.048], [6.843, 3.628, 5.542], [10.403, 7.084, 9.461], [5.062, 9.338, 10.433], [3.974, 6.591, 13.308], [8.016, 6.235, 10.462], [9.578, 7.709, 12.718], [8.656, 5.58, 6.012], [8.021, 5.723, 13.104], [0.212, 9.227, 6.412], [10.41, 3.744, 11.315], [4.4, 2.756, 8.388], [7.244, 3.925, 11.443], [8.275, 7.118, 6.493], [8.794, 7.352, 9.594], [1.532, 9.113, 10.391], [4.267, 8.167, 5.049], [3.259, 9.254, 5.8], [3.869, 7.798, 8.168], [1.657, 8.867, 5.688], [5.261, 3.991, 5.803], [9.45, 2.687, 12.093], [4.745, 8.591, 11.963], [5.158, 4.341, 13.513], [4.216, 2.88, 5.178], [4.119, 0.142, 10.562], [6.782, 0.423, 13.411], [7.279, 5.502, 11.692], [3.514, 3.378, 9.564], [1.594, 2.156, 5.572], [10.28, 0.24, 5.925], [2.362, 7.375, 8.596], [4.734, 8.082, 9.492], [2.463, 0.263, 12.451], [8.092, 7.309, 8.113], [8.352, 1.439, 8.977], [3.839, 2.406, 11.936], [7.074, 1.508, 11.126], [3.715, 9.208, 7.37], [7.829, 2.57, 12.09], [10.458, 9.96, 12.211], [5.203, 6.975, 5.728], [7.403, 1.922, 13.502], [8.313, 3.641, 7.697], [7.795, 9.87, 12.628], [9.085, 9.092, 12.028], [0.012, 2.103, 7.722], [8.727, 8.74, 10.464], [4.516, 6.73, 7.168], [3.172, 1.799, 5.849], [5.078, 5.465, 5.103], [3.427, 1.845, 7.46], [10.323, 5.208, 12.014], [9.874, 3.67, 9.778], [3.462, 0.288, 5.292], [4.916, 3.97, 7.415], [5.234, 0.461, 12.924], [6.411, 10.005, 9.774], [9.313, 2.744, 8.591], [9.578, 6.157, 13.131], [0.502, 9.185, 8.03], [6.052, 9.462, 19.156], [4.448, 5.078, 25.596], [1.971, 3.322, 27.354], [4.78, 6.827, 27.408], [10.03, 3.32, 27.409], [1.972, 6.825, 27.355], [7.351, 3.481, 21.379], [4.935, 8.131, 20.537], [3.337, 10.324, 25.881], [7.22, 10.326, 27.353], [5.925, 8.573, 26.983], [0.674, 5.07, 26.984], [4.448, 1.575, 25.597], [1.92, 8.575, 25.396], [0.673, 8.571, 26.983], [1.928, 5.15, 21.945], [6.458, 7.074, 19.861], [0.676, 1.57, 26.984], [8.588, 10.323, 25.881], [3.229, 6.981, 23.729], [5.804, 5.048, 22.751], [9.7, 1.572, 25.596], [4.924, 1.935, 19.286], [7.17, 8.571, 25.396], [4.968, 9.211, 16.862], [1.971, 10.322, 27.354], [0.655, 10.406, 23.222], [7.222, 6.826, 27.356], [2.44, 1.196, 21.27], [3.2, 10.285, 23.734], [5.986, 5.109, 20.684], [8.857, 1.481, 21.278], [4.825, 3.408, 20.471], [1.849, 8.821, 23.349], [3.72, 5.256, 22.966], [3.337, 6.827, 25.882], [5.923, 1.573, 26.984], [4.779, 10.323, 27.408], [7.218, 3.322, 27.353], [3.498, 7.95, 16.499], [8.499, 7.217, 20.099], [10.031, 6.821, 27.406], [1.92, 5.074, 25.398], [10.335, 8.359, 19.167], [8.587, 3.32, 25.882], [8.588, 6.822, 25.881], [4.777, 3.327, 27.409], [8.416, 10.309, 23.759], [3.349, 3.323, 23.666], [3.04, 4.97, 18.007], [9.698, 5.069, 25.597], [8.541, 3.141, 23.779], [3.338, 3.326, 25.881], [7.17, 1.573, 25.397], [0.619, 2.537, 22.944], [5.922, 5.075, 26.985], [7.906, 4.95, 23.17], [7.168, 5.075, 25.398], [8.197, 6.873, 23.766], [1.92, 1.576, 25.396], [9.699, 8.572, 25.594], [7.501, 8.656, 23.15], [10.008, 5.123, 22.726], [10.569, 5.907, 20.443], [9.542, 1.444, 23.19], [2.732, 9.094, 21.191], [4.449, 8.575, 25.595], [10.03, 10.321, 27.408], [2.256, 1.64, 23.328], [5.74, 8.704, 22.16], [10.128, 4.745, 18.842], [8.499, 8.603, 21.465], [6.743, 10.368, 14.928], [0.517, 6.518, 15.831], [7.423, 9.541, 17.112], [2.008, 8.624, 17.782], [2.617, 10.449, 20.479], [8.74, 5.985, 18.485], [6.961, 1.793, 19.638], [4.329, 6.285, 21.118], [3.493, 4.962, 11.618], [7.91, 5.781, 21.28], [2.291, 8.238, 12.615], [5.529, 5.016, 18.449], [10.203, 7.879, 16.142], [1.365, 10.373, 19.459], [1.921, 6.945, 15.498], [10.507, 9.416, 15.888], [3.768, 8.12, 13.106], [9.117, 9.926, 15.353], [7.512, 7.937, 15.069], [1.134, 9.708, 15.014], [3.983, 8.719, 14.445], [4.034, 7.165, 18.449], [2.454, 3.52, 17.47], [7.642, 9.285, 15.589], [3.475, 2.515, 18.049], [1.175, 3.453, 18.306], [4.384, 5.757, 17.851], [5.756, 0.932, 17.554], [2.328, 3.517, 16.013], [0.824, 9.229, 18.522], [10.57, 10.049, 17.338], [5.73, 6.024, 11.687], [0.576, 5.857, 21.976], [0.326, 5.592, 16.953], [0.734, 7.322, 22.414], [4.643, 5.347, 12.614], [4.494, 6.192, 16.357], [10.319, 5.954, 14.544], [5.973, 9.962, 17.752], [9.01, 3.23, 19.497], [8.048, 2.483, 20.462], [3.887, 10.605, 19.642]]}, "run_times": ["melt and quench of 2 cells with the learned potential PET-MAD, 64 runs (186 atoms): 3,452 to 8,199 s each on 4 vCPUs (AMD EPYC, Intel Xeon).", "r²SCAN relaxation, 126 runs (186 atoms): 158 to 898 s each on 16 vCPUs (AMD EPYC, Intel Xeon).", "HSE06 single point, 4 runs (186 atoms): 742 to 1,096 s each on 16 vCPUs (AMD EPYC)."]}